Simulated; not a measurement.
{"material": "amorphous HfSiO₄", "defect": "Fe in place of Si", "method": "These results are calculated by density functional theory, in the hybrid HSE06 unless a key names another functional. The film is modelled by 6 periodic cells, with no surface, which were chosen from 8 for a low energy, a wide gap and few dangling bonds. First the learned potential PET-MAD-S 1.6 quenched them from the melt at about 70 K/ps, with springs to keep hot anions from pairing. r²SCAN then aged each by keeping whichever of over 100 local disturbances lowered it, and r²SCAN+rVV10 relaxed it to zero stress. Plain r²SCAN then relaxed its atoms once more. Each site is a random Si atom of a cell. The film only relaxes about the defect, and isn't melted or annealed with it, so an impurity that was there during growth may be bonded otherwise. Our plane-wave PAW DFT code relaxed each charge at fixed volume and spin, first in r²SCAN (500 eV) from distorted starts and from the neighbouring charges' structures, and then in HSE06 (450 eV) from the best of those, at Γ. Spin–orbit coupling and zero-point motion are left out. Charged cells have Kumagai and Oba's correction, and vertical levels that of Gake et al., both in our own code, with the film's dielectric constants from perturbation theory in r²SCAN, at Γ in one to three of its cells.", "known_error": "In our tests, mostly on vacancies, H and main-group guests in oxides and nitrides, a site's thermodynamic level in HSE06 moved by 0.05 eV in VASP at the same structures (root mean square), by 0.2 in a cell four times as large, and by 0.2 with 60% more starts, which moved a mean of six sites by 0.1. Most hardly moved, and a few by 1 eV or more. Those starts moved HSE06's vertical levels by 0.4 eV, and formation energies in both HSE06 and r²SCAN by 0.2, apart from two sites in Si₃N₄. Where we compared them, HSE06's gaps of such cells lay from about 1.5 eV under measured ones (SiO₂ and AlN) to about 1 over (Nb₂O₅), so whether a level near an edge is in a real film's gap isn't settled.", "check_against_measurements": "In HSE06, eleven vertical levels in amorphous oxides were 0.9 eV from measured absorption, photoemission and detrapping energies (root mean square), which misses our bar of 0.6, though an absorption also has the attraction that these leave out. The error in a change was 1.2 eV, against 2.1 for predicting none. HSE06's thermodynamic levels in two silicate glasses failed against redox potentials in melts: under 80% of pairs were in order, and changes were worse than predicting none. A melt compensates each charge and these cells don't, and the errors follow the defect's charge, by about 1 eV for each unit.", "definitions": "A level is the Fermi level at which two relaxed charges are equal in energy, whatever barrier lies between them. A vertical level keeps the atoms of its first charge, and has no attraction between electron and hole. Each method's edges are its own highest filled and lowest empty levels of the same cell with nothing added. They can be tail states, and they and the film's own traps can lie on the miscoordinated atoms that a fast quench leaves. U is the level at which a charge gains an electron less that at which it loses one. It is given only at sites where every carrier is on or beside the defect, and the spin on the Fe changes in both steps with no bond between anions made or broken, so its mean needn't be the difference of the mean levels. A carrier counts as spread if under about half of it lies in a sphere of 15 atoms' volume. So small a cell can't hold a shallow, hydrogen-like state. A state with no unpaired electron is spin-restricted. Each method has its own state of each charge, which is the lowest that it found, except that one with a spread carrier has to be 0.7 eV lower to count, and one with a carrier trapped elsewhere 0.5 eV. Charges that weren't tried can be lower, as the film itself can trap further carriers. A bond is any contact within 0.45 Å of the covalent radii's sum that no third atom bridges at over 80°. Formation energies have the Fermi level at the method's own valence edge, and exchange atoms with bcc Fe and Si. They leave out what the glass itself gained, where undoing the defect shows a gain. If the Fe held all the change, its formal valence would be the charge plus 4. An atom's spin or share is that in its Voronoi cell.", "charges_tried": ["+1", "0", "−1", "−2", "−3"], "site": "1 of 6", "place_angstrom": [3.35, 6.29, 4.53], "bonds_of_the_Si_that_was_there_in_r2scan": "O at 1.63, O at 1.63, O at 1.65, O at 1.65 Å", "the_host_cells_atoms_by_number_of_bonds_in_r2scan": {"Hf": {"5": 2, "6": 12, "7": 2, "8": 2}, "O": {"2": 36, "3": 31, "4": 5}, "Si": {"4": 17, "5": 1}}, "structure_before_relaxing_made_from_the_r2scan_host": {"lattice_angstrom": [[11.572, 0.355, 0.356], [0.357, 11.033, -0.283], [0.352, -0.285, 11.253]], "positions_angstrom": {"Hf1": [3.25, 3.2, 6.67], "Hf2": [8.77, 5.44, 6.01], "Hf3": [0.59, 6.2, 6.61], "Hf4": [2.67, 8.62, 6.15], "Hf5": [2.84, 6.57, 9.41], "Hf6": [0.67, 9.71, -0.12], "Hf7": [3.5, 2.41, 3.36], "Hf8": [0.32, 1.63, 1.77], "Hf9": [6.57, 3.13, 6.55], "Hf10": [3.47, 0.75, 0.31], "Hf11": [0.49, 3.52, 4.79], "Hf12": [5.27, 6.72, 6.67], "Hf13": [10.59, 7.65, 10.1], "Hf14": [1.68, 0.74, 9.2], "Hf15": [11.48, 4.37, 10.07], "Hf16": [1.31, 0.48, 5.88], "Hf17": [6.05, 4.79, 9.26], "Hf18": [9.54, 1.51, 6.75], "O19": [0.95, 11.45, 3.17], "O20": [2.25, 2.2, 5.0], "O21": [1.36, 9.3, 1.7], "O22": [9.23, 7.22, 6.86], "O23": [10.44, 0.63, 1.52], "O24": [2.72, 4.37, 1.02], "O25": [3.57, 7.61, -0.39], "O26": [12.03, 2.6, 9.55], "O27": [6.79, 7.86, 6.3], "O28": [2.51, 6.87, 7.48], "O29": [1.27, 7.74, 10.05], "O30": [8.77, 8.81, 4.76], "O31": [7.35, 1.3, 6.93], "O32": [4.82, 6.25, 8.56], "O33": [0.79, 5.78, 1.98], "O34": [4.19, 7.6, 5.08], "O35": [7.98, 6.93, 1.69], "O36": [8.7, 7.55, 10.51], "O37": [-0.24, 2.93, 3.08], "O38": [8.14, 6.01, 4.29], "O39": [10.87, 5.4, 5.78], "O40": [4.35, 8.7, 7.47], "O41": [11.38, 2.32, 6.17], "O42": [5.96, 10.83, 7.88], "O43": [2.33, 1.64, 7.45], "O44": [4.88, 3.63, 7.69], "O45": [1.59, -0.82, 7.57], "O46": [10.54, 9.04, 8.75], "O47": [7.94, 2.31, 10.97], "O48": [0.63, 8.27, 6.69], "O49": [7.37, 4.51, 2.29], "O50": [1.61, 0.21, 11.35], "O51": [9.88, 5.38, 2.55], "O52": [4.13, 5.16, 5.46], "O53": [1.75, 9.58, 4.54], "O54": [8.53, -0.8, 2.84], "O55": [9.13, 0.39, 5.13], "O56": [3.86, 10.68, 9.33], "O57": [8.26, 9.83, 7.06], "O58": [7.31, 3.33, 8.68], "O59": [2.26, 4.65, 9.83], "O60": [8.8, 3.46, 6.42], "O61": [4.78, 4.02, 10.45], "O62": [3.35, 6.24, 2.9], "O63": [3.01, 2.12, 10.37], "O64": [1.59, 4.37, 6.51], "O65": [11.44, 6.11, 8.83], "O66": [4.05, 9.95, 0.64], "O67": [9.31, 1.62, 8.73], "O68": [11.15, 5.99, 11.46], "O69": [11.04, 9.53, 3.81], "O70": [12.18, 10.65, 9.55], "O71": [4.76, 1.98, 5.74], "O72": [7.08, 1.96, 2.25], "O73": [11.33, 11.1, 6.94], "O74": [7.05, 5.64, 10.69], "O75": [2.15, 4.15, 3.54], "O76": [9.59, 4.01, 9.84], "O77": [5.38, 1.24, 0.36], "O78": [3.33, -0.32, 5.83], "O79": [6.33, 10.63, 5.29], "O80": [10.3, 9.41, 0.4], "O81": [6.86, 3.3, 4.59], "O82": [6.02, 8.14, 0.68], "O83": [4.99, 3.48, 2.77], "O84": [5.7, 8.91, 9.7], "O85": [4.37, 0.65, 3.6], "O86": [2.46, 1.77, 1.84], "O87": [7.9, 0.17, 0.53], "O88": [1.85, 6.72, 5.0], "O89": [11.48, 3.96, 0.87], "O90": [6.81, 5.27, 6.91], "Si91": [6.59, 3.31, 3.01], "Si92": [7.07, 10.86, 6.71], "Si93": [3.26, 3.67, 10.72], "Si94": [2.26, 5.2, 2.3], "Si95": [9.12, -0.37, 1.41], "Si96": [0.91, 9.81, 3.16], "Si97": [11.12, 5.43, 1.56], "Si98": [4.96, 9.76, 8.54], "Si99": [8.31, 8.41, 6.26], "Si100": [9.52, 10.05, 4.04], "Si101": [4.74, 8.7, -0.11], "Si102": [7.26, 7.19, 0.26], "Si103": [11.75, 9.94, 8.05], "Si104": [6.94, 1.49, 0.7], "Si105": [8.58, 2.77, 9.56], "Si106": [4.61, 0.39, 5.17], "Si107": [8.31, 5.74, 2.7], "Fe108": [3.35, 6.29, 4.53]}}, "gap_in_hse06_ev": 5.88, "gap_in_r2scan_ev": 4.72, "levels": [{"charges": "+1/0", "above_valence_edge_in_hse06_ev": 1.3, "below_conduction_edge_in_hse06_ev": 4.58, "above_valence_edge_in_r2scan_ev": 0.37}, {"charges": "0/−1", "above_valence_edge_in_hse06_ev": 1.53, "below_conduction_edge_in_hse06_ev": 4.34, "above_valence_edge_in_r2scan_ev": 1.33}, {"charges": "−1/−2", "above_valence_edge_in_hse06_ev": 4.16, "below_conduction_edge_in_hse06_ev": 1.72, "above_valence_edge_in_r2scan_ev": 3.61}, {"charges": "−2/−3", "above_valence_edge_in_hse06_ev": 5.64, "below_conduction_edge_in_hse06_ev": 0.24, "above_valence_edge_in_r2scan_ev": 4.5}], "vertical_levels": [{"from_charge": "+1", "to_charge": "0", "above_valence_edge_in_hse06_ev": 3.88, "below_conduction_edge_in_hse06_ev": 2.0}, {"from_charge": "0", "to_charge": "−1", "above_valence_edge_in_hse06_ev": 3.0, "below_conduction_edge_in_hse06_ev": 2.88}, {"from_charge": "−1", "to_charge": "−2", "above_valence_edge_in_hse06_ev": 5.31, "below_conduction_edge_in_hse06_ev": 0.57}, {"from_charge": "−2", "to_charge": "−1", "above_valence_edge_in_hse06_ev": 2.96, "below_conduction_edge_in_hse06_ev": 2.92}, {"from_charge": "−3", "to_charge": "−2", "above_valence_edge_in_hse06_ev": 4.06, "below_conduction_edge_in_hse06_ev": 1.82}], "u_by_charge_in_hse06_ev": {"−1": 2.62, "−2": 1.48}, "states_in_hse06": [{"charge": "+1", "unpaired_electrons": 5, "carriers": "on or beside the defect", "lowest_of_the_charges_tried_at_fermi_levels": "below 1.30 eV", "formation_energy_in_r2scan_ev": 4.61, "correction_included_in_hse06_ev": 0.18, "bonds_of_the_added_Fe": "O at 1.85, O at 1.86, O at 1.88, O at 2.12, O at 2.26 Å", "new_bonds_between_anions": ["O48–O88 at 1.45 Å"], "atoms_with_most_spin": [{"atom": "Fe108", "spin": 4.22}, {"atom": "O62", "spin": 0.24, "from_the_added_atom_angstrom": 1.9, "bonds": "Si at 1.60, Fe at 1.85 Å"}, {"atom": "O52", "spin": 0.2, "from_the_added_atom_angstrom": 1.9, "bonds": "Fe at 1.86, Hf at 2.09, Hf at 2.23 Å"}, {"atom": "O34", "spin": 0.13, "from_the_added_atom_angstrom": 1.9, "bonds": "Fe at 1.88, Hf at 1.96, Hf at 2.13 Å"}], "other_minima": [{"uncorrected_energy_over_this_in_hse06_ev": 0.72, "unpaired_electrons": 3}, {"uncorrected_energy_over_this_in_hse06_ev": 0.92, "unpaired_electrons": 5}, {"uncorrected_energy_over_this_in_hse06_ev": 1.22, "unpaired_electrons": 1}, {"uncorrected_energy_over_this_in_hse06_ev": 1.27, "unpaired_electrons": 1}, {"uncorrected_energy_over_this_in_hse06_ev": 1.39, "unpaired_electrons": 5}], "unpaired_electrons_tried_in_either_method": [1, 3, 5], "starts": {"HSE06": 9, "r²SCAN": 20}, "largest_force_ev_per_angstrom": 0.031, "relaxed_positions_of_atoms_that_moved_over_0.15_angstrom": {"Hf3": [0.39, 6.17, 6.73], "Hf4": [2.74, 8.49, 5.99], "Hf7": [3.6, 2.57, 3.47], "Hf12": [5.49, 6.97, 6.9], "Hf15": [11.33, 4.35, 10.15], "O22": [9.45, 7.22, 6.85], "O24": [2.53, 4.29, 1.03], "O27": [7.05, 7.96, 6.44], "O28": [2.2, 7.04, 7.52], "O33": [0.72, 5.93, 1.87], "O34": [4.22, 7.08, 5.41], "O39": [10.79, 5.28, 5.88], "O42": [6.1, 10.77, 7.95], "O43": [2.21, 1.43, 7.41], "O45": [1.48, -1.19, 7.51], "O46": [11.11, 8.71, 8.39], "O48": [0.65, 7.84, 5.6], "O49": [7.49, 4.41, 2.34], "O51": [9.87, 5.52, 2.67], "O52": [4.06, 4.06, 5.07], "O53": [1.87, 9.58, 4.42], "O57": [8.47, 9.93, 7.06], "O62": [3.31, 6.3, 2.71], "O65": [11.33, 6.04, 8.93], "O68": [10.99, 6.06, 11.47], "O70": [12.09, 10.83, 9.57], "O71": [4.77, 1.73, 6.16], "O74": [7.06, 5.71, 10.55], "O75": [2.03, 4.34, 3.54], "O78": [3.33, -0.49, 5.85], "O79": [6.33, 10.49, 5.35], "O81": [6.69, 3.16, 4.56], "O83": [5.06, 3.42, 2.51], "O85": [4.44, 0.82, 3.8], "O88": [1.57, 6.91, 4.96], "O89": [11.34, 4.05, 0.9], "Si94": [2.16, 5.31, 2.2], "Si99": [8.57, 8.48, 6.3], "Si103": [11.83, 10.12, 8.12], "Si106": [4.63, 0.32, 5.32], "Fe108": [3.39, 5.68, 4.45]}}, {"charge": "0", "unpaired_electrons": 4, "carriers": "on or beside the defect", "lowest_of_the_charges_tried_at_fermi_levels": "above 1.30 eV and below 1.53 eV", "formation_energy_in_r2scan_ev": 4.98, "bonds_of_the_added_Fe": "O at 1.75, O at 1.83, O at 1.87, O at 1.88, O at 1.95 Å", "atoms_with_most_spin": [{"atom": "Fe108", "spin": 3.47}, {"atom": "O88", "spin": 0.24, "from_the_added_atom_angstrom": 1.9, "bonds": "Fe at 1.87, Hf at 2.08, Hf at 2.17 Å"}, {"atom": "O62", "spin": 0.13, "from_the_added_atom_angstrom": 1.9, "bonds": "Si at 1.60, Fe at 1.88 Å"}], "other_minima": [{"uncorrected_energy_over_this_in_hse06_ev": 0.5, "unpaired_electrons": 2}, {"uncorrected_energy_over_this_in_hse06_ev": 1.22, "unpaired_electrons": 4, "carriers": "some trapped elsewhere in the film"}], "unpaired_electrons_tried_in_either_method": [0, 2, 4], "starts": {"HSE06": 3, "r²SCAN": 16}, "largest_force_ev_per_angstrom": 0.03, "relaxed_positions_of_atoms_that_moved_over_0.15_angstrom": {"Hf3": [0.5, 6.16, 6.73], "Hf4": [2.49, 8.54, 6.2], "Hf6": [1.1, 9.45, -0.23], "Hf7": [3.46, 2.74, 3.12], "Hf8": [0.41, 1.63, 1.65], "Hf10": [3.58, 0.89, 0.15], "Hf13": [10.54, 7.61, 10.3], "Hf14": [1.64, 0.65, 9.02], "Hf16": [1.59, 0.53, 5.67], "O19": [1.13, 11.46, 3.13], "O20": [2.4, 2.42, 4.89], "O23": [10.39, 0.88, 1.64], "O25": [3.18, 8.28, -0.6], "O27": [6.8, 7.82, 6.11], "O28": [2.46, 6.77, 7.59], "O29": [1.17, 7.42, 10.07], "O32": [4.93, 6.49, 8.58], "O33": [0.7, 5.82, 1.84], "O35": [7.66, 6.84, 1.87], "O36": [8.66, 7.57, 10.83], "O37": [0.28, 3.05, 3.02], "O38": [8.06, 5.93, 4.39], "O42": [5.92, 10.83, 7.66], "O44": [4.85, 3.72, 7.84], "O45": [1.73, -0.66, 7.31], "O46": [10.25, 8.98, 8.93], "O47": [8.07, 2.36, 11.07], "O48": [0.55, 8.25, 6.94], "O49": [7.58, 4.33, 2.36], "O50": [1.68, 0.16, 11.22], "O51": [9.86, 5.47, 2.68], "O52": [4.22, 5.16, 5.64], "O56": [3.88, 10.78, 9.19], "O58": [7.16, 3.26, 8.8], "O59": [1.92, 4.67, 9.99], "O61": [4.3, 4.84, 10.34], "O62": [3.17, 6.65, 2.64], "O63": [3.21, 2.31, 10.33], "O65": [11.25, 6.08, 8.89], "O66": [4.25, 10.17, 0.65], "O68": [10.91, 5.86, 11.5], "O70": [12.35, 10.37, 9.44], "O71": [4.88, 2.04, 5.96], "O73": [11.09, 10.97, 7.14], "O75": [2.34, 4.63, 3.67], "O76": [9.51, 4.05, 9.71], "O77": [5.49, 1.33, 0.19], "O78": [3.46, -0.11, 5.43], "O79": [6.43, 10.78, 5.07], "O80": [10.58, 9.54, 0.4], "O82": [5.73, 7.96, 0.53], "O83": [5.07, 3.73, 2.71], "O84": [5.71, 9.05, 9.61], "O85": [4.59, 1.2, 3.52], "O86": [2.56, 1.76, 1.69], "O88": [1.66, 6.84, 5.14], "O89": [11.35, 3.89, 0.9], "O90": [6.83, 5.29, 7.08], "Si92": [7.08, 10.88, 6.56], "Si93": [3.11, 3.83, 10.76], "Si94": [2.2, 5.46, 2.22], "Si95": [9.28, -0.29, 1.39], "Si101": [4.68, 8.9, -0.21], "Si102": [7.12, 7.11, 0.36], "Si103": [11.41, 9.8, 8.19], "Si106": [4.78, 0.66, 5.02], "Fe108": [3.26, 6.16, 4.45]}}, {"charge": "−1", "unpaired_electrons": 5, "carriers": "on or beside the defect", "lowest_of_the_charges_tried_at_fermi_levels": "above 1.53 eV and below 4.16 eV", "formation_energy_in_r2scan_ev": 6.3, "correction_included_in_hse06_ev": 0.03, "bonds_of_the_added_Fe": "O at 1.88, O at 1.88, O at 1.90, O at 1.91, O at 2.31 Å", "atoms_with_most_spin": [{"atom": "Fe108", "spin": 4.21}, {"atom": "O62", "spin": 0.19, "from_the_added_atom_angstrom": 1.9, "bonds": "Si at 1.59, Fe at 1.88 Å"}, {"atom": "O88", "spin": 0.19, "from_the_added_atom_angstrom": 1.9, "bonds": "Fe at 1.88, Hf at 2.05, Hf at 2.19 Å"}, {"atom": "O52", "spin": 0.15, "from_the_added_atom_angstrom": 1.9, "bonds": "Fe at 1.91, Hf at 2.09, Hf at 2.18 Å"}], "unpaired_electrons_tried_in_either_method": [1, 3, 5], "starts": {"HSE06": 1, "r²SCAN": 25}, "largest_force_ev_per_angstrom": 0.022, "relaxed_positions_of_atoms_that_moved_over_0.15_angstrom": {"Hf3": [0.48, 6.15, 6.7], "Hf4": [2.6, 8.49, 6.23], "Hf5": [2.91, 6.45, 9.49], "Hf6": [1.09, 9.42, -0.17], "Hf7": [3.56, 2.86, 3.35], "Hf10": [3.51, 0.92, 0.38], "Hf12": [5.47, 7.06, 6.88], "Hf13": [10.51, 7.61, 10.24], "Hf15": [11.33, 4.28, 10.08], "O19": [1.08, 11.36, 3.18], "O21": [1.51, 9.2, 1.74], "O22": [9.45, 7.32, 6.79], "O23": [10.43, 0.79, 1.59], "O25": [3.15, 8.31, -0.57], "O26": [11.99, 2.48, 9.71], "O27": [7.01, 8.04, 6.37], "O28": [2.5, 6.75, 7.64], "O29": [1.14, 7.39, 10.09], "O31": [7.39, 1.35, 6.78], "O32": [4.97, 6.57, 8.75], "O33": [0.64, 5.95, 1.67], "O34": [4.21, 7.27, 5.41], "O35": [7.61, 6.81, 1.86], "O36": [8.61, 7.57, 10.79], "O38": [8.02, 5.94, 4.43], "O40": [4.44, 8.83, 7.47], "O42": [6.13, 10.83, 7.85], "O44": [4.79, 3.95, 7.64], "O45": [1.81, -0.77, 7.45], "O46": [10.32, 9.05, 8.89], "O48": [0.63, 8.24, 6.98], "O49": [7.66, 4.29, 2.4], "O50": [1.74, 0.1, 11.34], "O51": [9.85, 5.62, 2.7], "O52": [3.93, 4.28, 4.97], "O55": [9.27, 0.37, 5.05], "O56": [3.97, 10.85, 9.31], "O57": [8.46, 10.0, 6.91], "O58": [7.07, 3.21, 8.74], "O59": [1.86, 4.62, 9.88], "O61": [4.24, 4.73, 10.24], "O62": [3.15, 6.42, 2.63], "O63": [3.12, 2.23, 10.34], "O65": [11.19, 6.07, 8.87], "O66": [4.24, 10.16, 0.77], "O67": [9.15, 1.54, 8.69], "O68": [10.76, 5.86, 11.43], "O70": [12.37, 10.4, 9.53], "O71": [4.84, 1.88, 6.17], "O73": [11.28, 11.03, 7.11], "O75": [1.86, 4.39, 3.45], "O76": [9.46, 3.97, 9.61], "O78": [3.36, -0.22, 5.51], "O80": [10.56, 9.47, 0.41], "O81": [6.67, 3.22, 4.58], "O82": [5.68, 7.9, 0.58], "O83": [5.13, 3.59, 2.44], "O84": [5.75, 9.07, 9.74], "O85": [4.6, 1.21, 3.7], "O88": [1.68, 6.81, 5.18], "O89": [11.3, 3.97, 0.93], "O90": [6.86, 5.39, 7.12], "Si93": [3.01, 3.78, 10.69], "Si94": [2.05, 5.38, 2.15], "Si95": [9.28, -0.34, 1.36], "Si97": [10.92, 5.45, 1.54], "Si98": [5.04, 9.9, 8.55], "Si99": [8.54, 8.53, 6.21], "Si101": [4.65, 8.9, -0.13], "Si102": [7.08, 7.09, 0.35], "Si103": [11.54, 9.84, 8.19], "Si106": [4.7, 0.57, 5.16], "Si107": [8.24, 5.71, 2.84], "Fe108": [3.2, 5.97, 4.46]}}, {"charge": "−2", "unpaired_electrons": 4, "carriers": "on or beside the defect", "lowest_of_the_charges_tried_at_fermi_levels": "above 4.16 eV and below 5.64 eV", "formation_energy_in_r2scan_ev": 9.92, "correction_included_in_hse06_ev": 0.42, "bonds_of_the_added_Fe": "O at 1.93, O at 1.99, O at 2.01, O at 2.07, O at 2.36 Å", "atoms_with_most_spin": [{"atom": "Fe108", "spin": 3.65}, {"atom": "O62", "spin": 0.1, "from_the_added_atom_angstrom": 1.9, "bonds": "Si at 1.57, Fe at 1.93 Å"}], "unpaired_electrons_tried_in_either_method": [0, 2, 4], "starts": {"HSE06": 2, "r²SCAN": 25}, "largest_force_ev_per_angstrom": 0.013, "relaxed_positions_of_atoms_that_moved_over_0.15_angstrom": {"Hf4": [2.59, 8.47, 6.2], "Hf5": [2.91, 6.46, 9.5], "Hf6": [1.08, 9.43, -0.17], "Hf7": [3.56, 2.89, 3.38], "Hf10": [3.51, 0.94, 0.39], "Hf12": [5.47, 7.11, 6.9], "Hf15": [11.33, 4.29, 10.06], "O21": [1.5, 9.22, 1.74], "O22": [9.46, 7.34, 6.77], "O23": [10.43, 0.8, 1.56], "O24": [2.54, 4.33, 1.01], "O25": [3.14, 8.35, -0.57], "O26": [11.99, 2.49, 9.69], "O27": [7.03, 8.06, 6.39], "O28": [2.5, 6.75, 7.66], "O29": [1.14, 7.4, 10.1], "O31": [7.39, 1.37, 6.77], "O32": [4.97, 6.58, 8.78], "O33": [0.61, 5.92, 1.68], "O34": [4.24, 7.35, 5.46], "O35": [7.6, 6.82, 1.86], "O36": [8.61, 7.57, 10.78], "O38": [8.01, 5.94, 4.43], "O40": [4.44, 8.86, 7.51], "O42": [6.17, 10.84, 7.88], "O44": [4.79, 3.95, 7.67], "O45": [1.79, -0.75, 7.47], "O46": [10.32, 9.08, 8.91], "O48": [0.64, 8.25, 7.02], "O49": [7.63, 4.3, 2.39], "O50": [1.75, 0.11, 11.34], "O51": [9.83, 5.6, 2.69], "O52": [3.99, 4.18, 4.99], "O55": [9.27, 0.39, 5.04], "O56": [3.98, 10.87, 9.32], "O57": [8.48, 10.02, 6.9], "O58": [7.07, 3.22, 8.74], "O59": [1.86, 4.63, 9.86], "O61": [4.24, 4.73, 10.26], "O62": [3.11, 6.48, 2.51], "O63": [3.12, 2.23, 10.33], "O65": [11.18, 6.09, 8.86], "O66": [4.25, 10.17, 0.79], "O67": [9.15, 1.55, 8.69], "O68": [10.75, 5.85, 11.42], "O70": [12.36, 10.43, 9.55], "O71": [4.85, 1.86, 6.23], "O73": [11.27, 11.04, 7.11], "O75": [1.88, 4.36, 3.42], "O76": [9.45, 3.98, 9.59], "O78": [3.36, -0.23, 5.52], "O80": [10.55, 9.47, 0.41], "O81": [6.69, 3.2, 4.57], "O82": [5.68, 7.91, 0.58], "O83": [5.13, 3.57, 2.42], "O84": [5.77, 9.1, 9.77], "O85": [4.61, 1.23, 3.73], "O88": [1.66, 6.87, 5.2], "O89": [11.27, 3.95, 0.91], "O90": [6.85, 5.4, 7.12], "Si93": [3.0, 3.78, 10.69], "Si94": [2.05, 5.39, 2.14], "Si95": [9.28, -0.33, 1.34], "Si97": [10.9, 5.43, 1.53], "Si98": [5.06, 9.92, 8.58], "Si99": [8.55, 8.55, 6.2], "Si100": [9.62, 10.07, 3.92], "Si101": [4.64, 8.92, -0.11], "Si102": [7.08, 7.1, 0.34], "Si103": [11.55, 9.86, 8.2], "Si106": [4.69, 0.57, 5.19], "Si107": [8.22, 5.71, 2.84], "Fe108": [3.32, 5.97, 4.36]}}, {"charge": "−3", "unpaired_electrons": 3, "carriers": "on or beside the defect", "lowest_of_the_charges_tried_at_fermi_levels": "above 5.64 eV", "formation_energy_in_r2scan_ev": 14.41, "correction_included_in_hse06_ev": 1.11, "bonds_of_the_added_Fe": "O at 1.89, O at 1.91, O at 2.06, O at 2.42 Å", "atoms_with_most_spin": [{"atom": "Fe108", "spin": 3.29}, {"atom": "Hf12", "spin": -0.31, "from_the_added_atom_angstrom": 2.8, "bonds": "O at 1.92, O at 1.99, O at 2.03, O at 2.19, O at 2.33 Å"}], "other_minima": [{"uncorrected_energy_over_this_in_hse06_ev": 0.1, "unpaired_electrons": 3}, {"uncorrected_energy_over_this_in_hse06_ev": 0.31, "unpaired_electrons": 5, "carriers": "some trapped elsewhere in the film"}], "unpaired_electrons_tried_in_either_method": [1, 3, 5], "starts": {"HSE06": 3, "r²SCAN": 26}, "largest_force_ev_per_angstrom": 0.026, "relaxed_positions_of_atoms_that_moved_over_0.15_angstrom": {"Hf4": [2.52, 8.49, 6.17], "Hf5": [2.95, 6.46, 9.48], "Hf6": [1.08, 9.44, -0.2], "Hf7": [3.56, 2.93, 3.28], "Hf10": [3.48, 0.93, 0.35], "Hf12": [5.33, 7.05, 6.76], "Hf13": [10.54, 7.58, 10.23], "Hf14": [1.69, 0.66, 9.06], "Hf16": [1.5, 0.49, 5.75], "Hf17": [5.97, 4.89, 9.15], "O21": [1.51, 9.22, 1.71], "O22": [9.38, 7.31, 6.76], "O23": [10.4, 0.83, 1.54], "O25": [3.17, 8.32, -0.57], "O26": [12.02, 2.51, 9.67], "O27": [6.95, 7.89, 6.15], "O28": [2.5, 6.71, 7.64], "O29": [1.16, 7.42, 10.07], "O30": [8.86, 8.81, 4.61], "O32": [4.96, 6.57, 8.7], "O33": [0.71, 5.96, 1.73], "O34": [4.18, 7.74, 5.29], "O35": [7.58, 6.71, 1.86], "O36": [8.65, 7.52, 10.84], "O37": [-0.39, 2.79, 3.15], "O38": [8.04, 5.86, 4.4], "O40": [4.3, 8.83, 7.53], "O44": [4.81, 3.85, 7.68], "O45": [1.71, -0.69, 7.4], "O46": [10.24, 9.05, 8.96], "O48": [0.58, 8.22, 7.07], "O49": [7.76, 4.19, 2.4], "O50": [1.73, 0.11, 11.3], "O51": [9.89, 5.62, 2.68], "O52": [4.04, 4.11, 4.9], "O56": [3.94, 10.87, 9.3], "O57": [8.33, 9.89, 6.89], "O58": [7.1, 3.22, 8.75], "O59": [1.88, 4.66, 9.96], "O61": [4.27, 4.77, 10.25], "O62": [3.25, 6.41, 2.72], "O63": [3.16, 2.28, 10.38], "O65": [11.19, 6.06, 8.88], "O66": [4.24, 10.17, 0.77], "O68": [10.84, 5.86, 11.46], "O69": [11.09, 9.51, 3.65], "O70": [12.32, 10.42, 9.52], "O71": [4.88, 1.85, 6.16], "O72": [7.11, 1.75, 2.22], "O73": [11.09, 10.94, 7.13], "O75": [1.82, 4.3, 3.43], "O76": [9.47, 3.99, 9.71], "O77": [5.45, 1.24, 0.23], "O78": [3.38, -0.2, 5.44], "O79": [6.36, 10.67, 5.14], "O80": [10.57, 9.47, 0.42], "O81": [6.74, 3.14, 4.57], "O82": [5.72, 7.93, 0.56], "O83": [5.2, 3.57, 2.4], "O84": [5.74, 9.11, 9.74], "O85": [4.59, 1.25, 3.65], "O87": [8.01, 0.11, 0.42], "O88": [1.65, 6.86, 5.21], "O90": [6.87, 5.34, 7.13], "Si91": [6.66, 3.14, 2.96], "Si92": [7.09, 10.89, 6.57], "Si93": [3.05, 3.82, 10.77], "Si94": [2.14, 5.43, 2.28], "Si95": [9.28, -0.33, 1.33], "Si99": [8.44, 8.46, 6.12], "Si100": [9.6, 10.06, 3.91], "Si101": [4.66, 8.91, -0.13], "Si102": [7.09, 7.06, 0.34], "Si103": [11.45, 9.82, 8.22], "Si106": [4.71, 0.59, 5.1], "Si107": [8.28, 5.63, 2.82], "Fe108": [3.84, 6.0, 4.65]}}]}